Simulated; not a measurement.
{"material": "amorphous SiO₂/largely crystalline HfO₂ with an oxide layer of 75% Be and 25% Li", "family": "dipole layers between amorphous silica and largely crystalline hafnia", "design": {"dopant": "Li", "codopant": "Be", "share": 75}, "added_cations_1e14_per_cm2": {"Be": 5.44, "Li": 1.81}, "method": "Learned potentials made this structure. NEP89 quenched the two films, and PET-MAD relaxed them, and then, with every mass set to 25 u, melted the middle of the stack at 5000 K, held it at 3200 K for 4.5 ps, cooled it to 1400 K in 9 ps and then to 100 K, and relaxed it. r²SCAN at 500 eV (PAW, Γ point, dipole correction) then relaxed it for up to 12 steps, towards 0.12 eV/Å. Atoms tagged 0 stayed where the potentials put them, and those tagged 2 moved as one body. The undoped stacks' and crystalline oxides' values were calculated beforehand in the DFT code, with the same PAW files. A threshold shift is the vacuum step of a blank, which is the same stack with a layer of HfO₂, less this stack's.", "check_against_measurements": "This method missed its check: for six elements, differences between mean shifts were 0.32 V off, where 0.25 was allowed and predicting no change gives 0.44. That supports a large change's direction, and not its size. The other quantities are unchecked. No measured shift was compared for Be. No measured shift was compared for Li.", "limits": "There is no silicon channel, gate metal or fixed charge, and the layer was put at the interface by hand. The potentials have no explicit long-range electrostatics. PET-MAD's energies favour large dipoles more than r²SCAN's do, so it probably exaggerates differences between layers. The slab's free faces can set its gap. The melt's height is fixed by an assumed volume for each oxide, which the added thickness mostly repeats.", "note": "This is one small glass. Its step scatters from glass to glass by 0.6 to 1.2 V, depending on the layer, so only the mean of many is a prediction. A state's shares are as the DFT code divides it among the atoms, and another division would give other shares.", "zero_of_the_shifts": "The blank only adds HfO₂ to HfO₂, which should shift nothing, yet its vacuum step lies 0.26 ± 0.05 V from that of the stack with no layer, for an unknown cause. So the zero of these shifts is unsure by about that much, and those from the blank were mostly more negative than the measured ones. This layer's mean shift is negative from the blank and positive from the stack with no layer, so the calculation doesn't show which way it moves a threshold.", "threshold_shift_of_all_cells_V": {"mean": -0.21, "standard_error": 0.079, "cells": 128, "mean_from_the_stack_with_no_layer": 0.055}, "r2SCAN": {"vacuum_step_hafnia_less_silica_eV": -0.542, "slab_gap_eV": 3.961, "highest_filled_state_shares": {"O": 0.94, "Si": 0.0, "Hf": 0.04, "Li": 0.0, "Be": 0.02}, "lowest_empty_state_shares": {"O": 0.48, "Si": 0.03, "Hf": 0.44, "Li": 0.03, "Be": 0.03}, "threshold_shift_V": -0.484, "largest_force_left_eV_per_angstrom": 0.089, "dopants": {"Be": {"effective_coordination_number": 3.21, "oxygen_bond_angstrom": 1.568, "share_of_its_oxygens_on_Si": 0.33, "share_of_its_oxygens_on_Hf": 0.8}, "Li": {"effective_coordination_number": 3.21, "oxygen_bond_angstrom": 1.994, "share_of_its_oxygens_on_Si": 0.14, "share_of_its_oxygens_on_Hf": 1.0}}, "Si_O_Si_bridges": 43, "oxygens_on_one_Si": 10, "O_O_bonds": 0}, "structure_from_the_learned_potentials": {"cell_angstrom": [10.5, 10.5, 28.0], "elements": "O Si O Si O O O O O O Si O Si O O O O Si O Si O O O Si O O Si O O O O Si Si Si O O Si O Si O O O O O O O Si Si Si O Si O Si Si O Si O O O O Si O Si Si O O O O O O Si O O Hf O O O O O O O Hf O O Hf O O Hf Hf Hf Hf O O O O O Hf O O O O O Hf O Hf Hf Hf O Hf O Hf Hf O O O Hf O Hf Hf O O O O Hf O O O O O O Hf O O Hf O O Hf O O Hf Hf O O O Li O O O Li Be Be O Be Be O Be O Be O", "tags": "100011000101101101011011100110011111000111001110001001111000010000000100112112122211122211122211212112212121122112112112212212222112221121122211111111111111111", "positions_angstrom": [[2.668, 0.951, 13.402], [8.499, 0.38, 6.714], [6.005, 5.307, 8.307], [9.253, 5.872, 7.249], [6.898, 2.492, 12.318], [7.118, 3.785, 10.028], [2.183, 1.842, 8.495], [8.112, 10.235, 8.158], [0.698, 2.908, 6.575], [6.412, 9.059, 9.825], [9.8, 2.844, 7.422], [10.025, 5.864, 10.68], [1.0, 2.043, 9.643], [5.594, 0.103, 7.688], [6.122, 4.88, 12.287], [8.231, 0.474, 12.043], [1.512, 9.627, 8.164], [7.206, 8.216, 10.98], [10.091, 1.973, 8.758], [8.945, 6.901, 10.11], [4.565, 4.084, 10.321], [7.318, 10.379, 5.702], [6.646, 1.116, 9.93], [4.607, 5.017, 11.687], [3.852, 8.797, 12.441], [7.854, 5.862, 6.417], [1.434, 7.113, 6.4], [6.495, 8.474, 12.421], [2.76, 8.334, 10.126], [1.994, 0.681, 6.135], [9.397, 4.352, 7.788], [10.162, 9.406, 14.077], [5.248, 9.448, 12.883], [1.328, 0.838, 12.488], [0.35, 2.069, 12.947], [4.372, 6.538, 11.218], [5.011, 2.874, 6.5], [5.503, 6.865, 6.199], [4.252, 7.87, 6.207], [7.381, 6.601, 10.604], [2.028, 6.886, 12.278], [0.507, 9.964, 12.804], [9.069, 6.907, 8.513], [4.816, 9.271, 5.491], [8.849, 8.413, 10.753], [3.434, 4.618, 12.81], [7.253, 3.936, 11.618], [2.5, 8.381, 8.556], [2.096, 2.129, 6.891], [8.59, 2.023, 6.692], [3.198, 7.642, 11.52], [5.71, 4.23, 5.918], [5.738, 3.947, 9.183], [10.354, 4.45, 11.362], [8.878, 3.88, 11.922], [6.825, 1.019, 11.531], [0.736, 3.511, 10.378], [1.685, 7.072, 8.02], [0.053, 6.23, 6.282], [9.991, 10.393, 6.408], [1.025, 9.971, 6.634], [9.745, 3.222, 14.694], [6.66, 10.376, 8.87], [6.28, 5.552, 6.706], [3.852, 8.416, 7.674], [5.303, 1.534, 5.618], [3.381, 3.003, 6.465], [5.571, 2.79, 8.044], [1.128, 8.597, 5.805], [1.399, 1.018, 10.845], [5.718, 0.02, 6.065], [2.946, 6.941, 5.714], [1.77, 3.859, 14.834], [4.643, 3.617, 17.108], [6.54, 9.212, 20.689], [7.35, 10.238, 16.692], [6.377, 4.577, 16.811], [6.538, 3.965, 20.69], [9.616, 8.569, 17.694], [8.291, 3.639, 22.501], [8.29, 8.89, 22.502], [4.788, 5.079, 20.984], [5.001, 1.371, 16.725], [1.458, 0.125, 18.792], [1.01, 9.424, 17.241], [10.039, 9.213, 20.686], [1.297, 1.196, 22.449], [8.289, 10.328, 20.976], [8.823, 1.9, 13.467], [3.286, 1.105, 18.321], [8.309, 3.571, 16.203], [10.042, 1.238, 20.494], [4.791, 1.196, 22.448], [3.036, 3.966, 20.691], [8.194, 0.044, 18.943], [9.289, 8.07, 13.868], [4.791, 10.326, 20.976], [1.607, 7.743, 17.994], [1.287, 3.636, 22.509], [10.242, 5.926, 16.482], [2.723, 0.074, 16.511], [6.54, 6.489, 20.499], [3.039, 7.742, 22.08], [4.845, 2.476, 18.789], [3.039, 2.49, 22.076], [1.232, 4.147, 16.809], [10.04, 2.492, 22.077], [0.693, 4.663, 12.727], [8.784, 6.697, 15.238], [1.285, 8.89, 22.503], [1.289, 5.077, 20.983], [10.132, 6.69, 18.376], [1.234, 5.3, 18.727], [3.042, 1.243, 20.488], [7.696, 2.58, 17.886], [3.162, 6.419, 18.35], [4.785, 3.637, 22.504], [6.526, 6.351, 18.04], [3.888, 0.879, 15.069], [10.042, 3.962, 20.69], [8.282, 1.2, 22.446], [10.065, 3.258, 17.278], [1.296, 6.449, 22.452], [1.288, 10.329, 20.975], [4.182, 2.95, 15.023], [3.044, 6.492, 20.496], [3.038, 9.217, 20.694], [10.039, 6.488, 20.499], [8.291, 6.448, 22.454], [7.188, 7.169, 16.211], [6.535, 1.129, 18.301], [6.538, 1.239, 20.49], [4.791, 8.886, 22.502], [6.54, 7.74, 22.081], [4.64, 7.658, 17.886], [8.368, 5.707, 18.676], [10.04, 7.745, 22.078], [4.817, 5.227, 18.818], [6.933, 8.34, 18.38], [6.537, 2.491, 22.074], [8.291, 5.078, 20.981], [4.79, 6.446, 22.458], [8.078, 5.037, 14.744], [4.855, 10.199, 18.834], [6.29, 8.84, 15.888], [5.161, 9.838, 14.466], [9.144, 0.15, 14.574], [3.184, 5.183, 16.788], [9.468, 2.143, 18.787], [0.564, 3.467, 13.896], [8.093, 9.342, 17.913], [0.651, 9.189, 15.323], [7.962, 0.514, 15.585], [3.204, 3.796, 14.231], [7.588, 1.964, 15.122], [5.473, 8.797, 18.482], [5.479, 0.356, 12.118], [2.024, 5.466, 12.69], [2.529, 2.765, 17.492]]}, "structure_after_r2SCAN": {"cell_angstrom": [10.5, 10.5, 28.0], "elements": "O Si O Si O O O O O O Si O Si O O O O Si O Si O O O Si O O Si O O O O Si Si Si O O Si O Si O O O O O O O Si Si Si O Si O Si Si O Si O O O O Si O Si Si O O O O O O Si O O Hf O O O O O O O Hf O O Hf O O Hf Hf Hf Hf O O O O O Hf O O O O O Hf O Hf Hf Hf O Hf O Hf Hf O O O Hf O Hf Hf O O O O Hf O O O O O O Hf O O Hf O O Hf O O Hf Hf O O O Li O O O Li Be Be O Be Be O Be O Be O", "tags": "100011000101101101011011100110011111000111001110001001111000010000000100112112122211122211122211212112212121122112112112212212222112221121122211111111111111111", "positions_angstrom": [[2.777, 0.893, 13.268], [8.499, 0.38, 6.714], [6.005, 5.307, 8.307], [9.253, 5.872, 7.249], [6.926, 2.466, 12.29], [7.124, 3.774, 10.013], [2.183, 1.842, 8.495], [8.112, 10.235, 8.158], [0.698, 2.908, 6.575], [6.434, 9.049, 9.811], [9.8, 2.844, 7.422], [10.078, 5.856, 10.657], [1.008, 2.029, 9.625], [5.594, 0.103, 7.688], [6.159, 4.862, 12.259], [8.24, 0.429, 11.952], [1.512, 9.627, 8.164], [7.258, 8.209, 10.947], [10.091, 1.973, 8.758], [8.991, 6.895, 10.109], [4.566, 4.064, 10.308], [7.318, 10.379, 5.702], [6.617, 1.123, 9.907], [4.648, 5.008, 11.66], [3.899, 8.746, 12.414], [7.854, 5.862, 6.417], [1.434, 7.113, 6.4], [6.551, 8.442, 12.387], [2.77, 8.326, 10.12], [1.994, 0.681, 6.135], [9.397, 4.352, 7.788], [10.274, 9.29, 13.918], [5.298, 9.397, 12.835], [1.426, 0.765, 12.388], [0.442, 1.994, 12.833], [4.402, 6.518, 11.168], [5.011, 2.874, 6.5], [5.503, 6.865, 6.199], [4.252, 7.87, 6.207], [7.432, 6.59, 10.599], [2.059, 6.838, 12.251], [0.621, 9.878, 12.66], [9.069, 6.907, 8.513], [4.816, 9.271, 5.491], [8.894, 8.416, 10.713], [3.482, 4.602, 12.764], [7.291, 3.908, 11.603], [2.5, 8.381, 8.556], [2.096, 2.129, 6.891], [8.59, 2.023, 6.692], [3.222, 7.608, 11.497], [5.71, 4.23, 5.918], [5.738, 3.947, 9.183], [10.393, 4.431, 11.326], [8.924, 3.832, 11.845], [6.831, 1.006, 11.501], [0.783, 3.503, 10.341], [1.685, 7.072, 8.02], [0.053, 6.23, 6.282], [9.991, 10.393, 6.408], [1.025, 9.971, 6.634], [9.882, 3.094, 14.611], [6.66, 10.376, 8.87], [6.28, 5.552, 6.706], [3.852, 8.416, 7.674], [5.303, 1.534, 5.618], [3.381, 3.003, 6.465], [5.571, 2.79, 8.044], [1.128, 8.597, 5.805], [1.456, 0.964, 10.756], [5.718, 0.02, 6.065], [2.946, 6.941, 5.714], [1.888, 3.738, 14.709], [4.817, 3.527, 16.953], [6.75, 9.094, 20.496], [7.493, 10.11, 16.526], [6.569, 4.47, 16.641], [6.747, 3.847, 20.498], [9.796, 8.456, 17.533], [8.5, 3.521, 22.309], [8.499, 8.772, 22.31], [4.997, 4.962, 20.791], [5.153, 1.287, 16.559], [1.647, -0.007, 18.619], [1.176, 9.322, 17.063], [10.248, 9.095, 20.493], [1.506, 1.079, 22.256], [8.498, 10.21, 20.783], [8.926, 1.818, 13.373], [3.468, 0.996, 18.154], [8.48, 3.494, 16.104], [10.251, 1.121, 20.302], [5.0, 1.079, 22.256], [3.246, 3.848, 20.498], [8.413, -0.056, 18.741], [9.399, 7.967, 13.65], [5.0, 10.209, 20.784], [1.803, 7.634, 17.759], [1.496, 3.519, 22.316], [10.392, 5.771, 16.313], [2.846, -0.003, 16.33], [6.749, 6.371, 20.307], [3.248, 7.625, 21.888], [5.034, 2.362, 18.625], [3.248, 2.372, 21.883], [1.393, 4.03, 16.69], [10.249, 2.375, 21.884], [0.732, 4.622, 12.69], [8.972, 6.565, 15.035], [1.494, 8.772, 22.31], [1.498, 4.96, 20.791], [10.321, 6.587, 18.196], [1.436, 5.207, 18.542], [3.251, 1.125, 20.296], [7.866, 2.479, 17.749], [3.357, 6.32, 18.157], [4.994, 3.519, 22.312], [6.728, 6.236, 17.883], [4.015, 0.828, 14.938], [10.252, 3.844, 20.497], [8.491, 1.082, 22.254], [10.257, 3.105, 17.163], [1.505, 6.332, 22.26], [1.497, 10.211, 20.783], [4.332, 2.893, 14.872], [3.253, 6.375, 20.304], [3.247, 9.1, 20.501], [10.248, 6.371, 20.306], [8.5, 6.331, 22.262], [7.421, 7.039, 16.054], [6.717, 1.013, 18.126], [6.747, 1.122, 20.298], [5.0, 8.769, 22.31], [6.749, 7.623, 21.888], [4.837, 7.549, 17.678], [8.57, 5.576, 18.486], [10.249, 7.627, 21.886], [5.007, 5.113, 18.624], [7.127, 8.221, 18.204], [6.746, 2.374, 21.881], [8.5, 4.961, 20.789], [4.999, 6.328, 22.266], [8.247, 4.919, 14.534], [5.054, 10.076, 18.636], [6.455, 8.688, 15.751], [5.257, 9.75, 14.414], [9.27, 0.04, 14.42], [3.362, 5.08, 16.604], [9.636, 1.899, 18.584], [0.67, 3.36, 13.8], [8.281, 9.225, 17.736], [0.766, 9.034, 15.151], [8.1, 0.402, 15.434], [3.317, 3.725, 14.134], [7.73, 1.866, 15.026], [5.671, 8.683, 18.283], [5.496, 0.326, 12.094], [2.066, 5.42, 12.682], [2.713, 2.659, 17.344]]}, "run_times": ["melt and quench of 2 cells with the learned potential PET-MAD, 64 runs (159 atoms): 2,230 to 5,603 s each on 4 vCPUs (AMD EPYC, Intel Xeon).", "r²SCAN relaxation, 128 runs (159 atoms): 107 to 1,411 s each on 16 vCPUs (AMD EPYC, Intel Xeon).", "HSE06 single point, 4 runs (159 atoms): 487 to 757 s each on 16 vCPUs (AMD EPYC, Intel Xeon)."]}